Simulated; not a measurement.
{"formula": "SrZrO3", "space_group": "P4/mbm", "property": "orbital make-up of the electronic states", "method": {"name": "r²SCAN, with Löwdin's projections of the states", "program": "our DFT code", "known_error": "In our tests on 61 crystals, our DFT code and VASP agreed within 0.05 eV on a centre and 1 point on a share nine times in ten, but another choice of orbitals often changes a share by 10 to 60% of itself, and typically moves a centre by 0.1 eV, or by 0.3 for an early metal's d and 0.7 for a metal's p."}, "notes": ["Our DFT code projects the states on free atoms' orbitals, made orthogonal by Löwdin's method, and our own script averages over energy, so counts and shares are approximate.", "A shell's centre is the mean energy of the middle 80% of its filled states, over all its element's atoms, and its marks are the means around their 10% and 90% points. Its count includes its share of the bonds, so a formally empty shell has one too.", "What a shell has below the lowest energy that is counted, as in the 2s bands of N, O and F, is left out, so its count can be short.", "Energies are from the valence-band top, and states are counted down to −12 eV. A shell may have gaps between its marks, so its centre is a mean and needn't be a level. Weight in a distant band can pull a mark far out, and the centre too.", "The shares of the highest filled and the lowest empty state are means over any states that are degenerate with them. Those within 0.3 eV can differ, since a flatter band nearby can outweigh that state.", "The rest of the states lies in shells that aren't named, such as most elements' outer s, or in no orbital, as between the atoms. Most metals' empty p shells aren't projected on, so their neighbours' counts and shares take in part of that weight.", "The empty d shell of Sr is projected on for the shares, and not for the counts.", "The d shell of Sr is wide enough to take in part of the neighbours' states, so its weight in the filled states can be too high.", "The remaining notes are on the crystal's structure and ground state.", "The gap in r²SCAN is typically 20 to 30% too narrow, by our tests."], "values": {"filled_shells": {"Zr 4d": {"electrons_per_atom": 1.8, "centre_eV": -2.79, "lower_mark_eV": -3.7, "upper_mark_eV": -1.5}, "O 2p": {"electrons_per_atom": 5.1, "centre_eV": -1.71, "lower_mark_eV": -3.3, "upper_mark_eV": -0.4}}, "shares_within_0.3_eV_of_the_valence_band_top_percent": {"O 2p": 97, "Sr 4d": 2, "the rest": 2}, "shares_within_0.3_eV_of_the_conduction_band_bottom_percent": {"Zr 4d": 84, "Sr 4d": 13, "O 2p": 2, "the rest": 1}, "shares_of_the_highest_filled_state_percent": {"O 2p": 99, "the rest": 1}, "shares_of_the_lowest_empty_state_percent": {"Zr 4d": 85, "Sr 4d": 14}}, "structure": {"cell": {"a": 5.775, "c": 4.185}, "sites": [["Sr", "2c", 0, 0.5, 0.5], ["Zr", "2a", 0, 0, 0], ["O", "2b", 0, 0, 0.5], ["O", "4g", 0.1941, 0.6941, 0]], "relaxed_in": "r²SCAN", "starting_structure": "a calculated one from the Open Quantum Materials Database"}, "ground_state": {"method": "r²SCAN", "program": "our DFT code", "energy_above_hull_meV_per_atom": 17, "magnetic_order": "none"}, "notes_on_the_results": {"notes": ["The remaining notes are on the crystal's structure and ground state.", "The crystal's relaxation began in space group Pmc2_1 with 10 atoms in the primitive cell, and ended within 0.03 Å of the higher symmetry of space group P4/mbm.", "The crystal lies 17 meV per atom above another structure of this formula, a measured one (COD 1528398) in space group Pnma."]}, "run_times": {"this_property": ["Our DFT code, r²SCAN single point with density of states, 2 runs (10 atoms, 150 k-points, 1,300-point k-mesh for the density of states): 23 s each on 16 vCPUs (AMD EPYC).", "Of these, the runs added for the analysis of the shells (methods run: r²SCAN) used 6.1 vCPU-minutes.", "Of these, the runs added for the analysis of the band edges (methods run: r²SCAN) used 6.1 vCPU-minutes.", "A calculation may also rest on runs that weren't added for it."]}}